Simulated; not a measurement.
{"formula": "MgHgSe2", "space_group": "P-4m2", "property": "point defect", "of": {"defect": "La on Hg's site"}, "method": {"name": "DD-RSH-CAM supercell at one k-point, with the atoms held where r²SCAN+rVV10 left them after a search in PBEsol, and corrected for its size", "program": "VASP 6.6.1, with our DFT code for the band gap and the permittivities, and pydefect 0.10.1 for the correction", "known_error": "Seventeen donors' levels were 0.19 eV from measured ones on average, but the six deeper than 0.1 eV were 0.4 off and the worst 1.7."}, "notes": ["Charges from +1 to −1 were calculated, in a supercell of 48 atoms whose images lie 11.3 Å apart. There, at one mean-value k-point, away from Γ, VASP relaxed eight defect structures with PBEsol, and then, with r²SCAN+rVV10, the best at each charge that the defect held. A relaxation stops, often at its first step in the second functional, once it is predicted to gain under 4 meV more in the first or 8 meV in the second, and that gain is counted. One that runs out of steps may have up to 50 meV left. The size correction (after Kumagai and Oba) uses a static permittivity of 10.6 to 14.7 by axis.", "Only the nearest neighbours are listed, so longer bonds may be left out.", "A shallow level's depth isn't the hybrid's own, since the model takes its mass and permittivity from the study in r²SCAN.", "The remaining notes are on the crystal's structure and ground state.", "Without spin–orbit coupling, a narrow gap in r²SCAN+rVV10 of a compound of Sb, Te, Hg or Tl can be too wide as well as too narrow."], "caution": "Some of these results are doubtful; see the notes after them.", "structure": {"cell": {"a": 4.298, "c": 5.941}, "sites": [["Mg", "1a", 0, 0, 0], ["Hg", "1c", 0.5, 0.5, 0.5], ["Se", "2g", 0, 0.5, 0.2355]], "relaxed_in": "r²SCAN+rVV10", "starting_structure": "a guess, made by putting other elements into a structure that a learned potential had relaxed, and scaling its cell"}, "values": {"host_band_gap_eV": 1.99, "stable_charges": [1, 0], "transition_levels": [{"charges": "+1/0", "above_valence_band_eV": 1.98, "below_conduction_band_eV": 0.01, "kind": "shallow donor"}]}, "ground_state": {"method": "r²SCAN+rVV10", "program": "our DFT code", "energy_above_hull_meV_per_atom": 37, "magnetic_order": "none"}, "notes_on_the_results": {"notes": ["VASP then ran DD-RSH-CAM on three of the defect's structures and on the perfect cell, with the atoms held. Those are the states that were stable in r²SCAN or might become so, with any other spin that lay lowest in PBEsol but that neither of the two could hold, and the hybrid hasn't tested any other charge. The valence-band top is the perfect cell's highest level, moved by r²SCAN's step from its k-point to the true top, and the gap of 2.0 eV is DD-RSH-CAM's by our DFT code. These values leave out spin–orbit coupling, which narrows the ground state's gap by 0.10 eV. DD-RSH-CAM's share of exact exchange falls from 100% at short range to 15% at long range, which is the inverse of the crystal's electronic permittivity, and is half way between at 0.4 Å.", "As the Fermi level rises through the gap, the defect's charge goes from +1 to 0. (+1/0) is shallow: no deeper state of its electron was found, and a hydrogen-like model with a calculated band mass of 0.13 free-electron masses binds it by roughly 0.01 eV. No negative state was found to be stable in the gap.", "Counting from the valence-band top, the study from r²SCAN+rVV10's energies, in HSE06's gap of 1.5 eV, has (+1/0) shallow, about 0.01 eV from the conduction-band bottom by a hydrogen-like model.", "At a charge of +1, it has 4 Se at 2.85 Å, where Hg had 4 Se at 2.66 Å.", "In DD-RSH-CAM some of the charge is in a band at a charge of 0, so that state is left out.", "Where La has a partly filled d or f shell, its levels are less sure, since its structures and spins come from semilocal functionals, and a hybrid too can misplace such a shell. At a charge of −1 the extra electrons spread widely from each of the search's usual starting structures that settled in PBEsol, whose conduction band lies too low. So two distorted starting structures were relaxed again at a k-point where that band lies 0.69 eV higher. The lowest structure that kept those electrons localised was relaxed in r²SCAN+rVV10 at the usual k-point, and kept them there too.", "These further numbers aren't settled. A state at a charge of 0 isn't counted, since some of the charge is in a band. If it is counted, then by DD-RSH-CAM's own states, at +1, 0 and −1, (+1/0) lies 0.71 eV inside the conduction band. The energy of so spread an electron depends on the cell. At its one k-point, the perfect crystal's lowest empty level lies 1.07 eV above the conduction-band bottom, and the electron gains up to 0.25 eV by exchange with itself.", "Another form of this crystal is 2 meV per atom lower, so this one may be unstable to a distortion that this supercell can't hold."]}, "run_times": {"this_property": ["Our DFT code, r²SCAN DFPT permittivity and Born charges with their ground state (4 atoms, 192 k-points, 800-point k-mesh for the density and further k-points of its own for the field's response): 47 s on 4 vCPUs (AMD EPYC).", "Our DFT code, RPA@r²SCAN dielectric matrix at one q-point with its ground state (4 atoms, 4 k-points, 985 empty bands, 150 eV screening cutoff): 5 s on 16 vCPUs (AMD EPYC).", "Our DFT code, DD-RSH-CAM single point (4 atoms, 245 k-points): 36 s on 16 vCPUs (Intel Xeon).", "Our DFT code, DD-RSH-CAM's screened stand-in single point with band energies (4 atoms, 245 k-points, bands at 3 k-points): 56 s on 16 vCPUs (Intel Xeon).", "Our DFT code, r²SCAN single point, 2 runs (4 atoms): 6 s (96 k-points) and 11 s (360 k-points) on 4 vCPUs (AMD EPYC).", "Our DFT code, r²SCAN single point with band energies, 2 runs (4 atoms, 96 k-points): 6 s (bands at 3 k-points) and 12 s (bands at 78 k-points) on 4 vCPUs (AMD EPYC).", "Our DFT code, HSE06 single point with band energies (4 atoms, 245 k-points, bands at 3 k-points): 43 s on 16 vCPUs (AMD EPYC).", "Our DFT code, r²SCAN single point with band energies (4 atoms, 245 k-points, bands at 4 k-points): 6 s on 4 vCPUs (AMD EPYC).", "Our DFT code, r²SCAN DFPT Γ-point phonons, permittivity and Born charges with their ground state (4 atoms, 192 k-points, 800-point k-mesh for the density and further k-points of its own for the field's response): 79 s on 4 vCPUs (AMD EPYC).", "Our DFT code, r²SCAN DFPT Γ-point phonons with their ground state (4 atoms, 768 k-points): 23 s on 16 vCPUs (AMD EPYC).", "pydefect, finite-size charge corrections, 12 runs: 2 to 3 s each on 4 vCPUs (AMD EPYC), summing to 31 s.", "Its runs, timed or not, include those on the perfect crystal, and the semilocal search for the defect's structures."]}}